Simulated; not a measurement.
{"formula": "Eu2TeF2", "space_group": "I4/mmm", "property": "effective masses", "method": {"name": "r²SCAN without spin–orbit coupling or phonons, as the bare bands' conductivity masses, averaged over each edge's carriers at 300 K", "program": "The DFT code and BoltzTraP2 26.3.1", "known_error": "We have no test on magnets or on bands as narrow as its holes', whose masses depend strongly on the functional, and whose real carriers often hop as small polarons."}, "notes": ["A carrier's mass is the harmonic mean over directions.", "The distance to the next band is the least at one k-point, among the states within 0.1 eV of the edge.", "A density-of-states mass is that of one band with both spins which would hold as many carriers.", "The moments are held in their order, which a real crystal may have lost at 300 K. Another order, even of nearly the same energy, can halve or double a heavy mass.", "Values are capped at 50 mₑ. A heavier mass is only rough, and the interpolation's noise can make it far too light.", "r²SCAN puts europium's filled 4f states too high, so the holes here may be theirs where a real crystal's aren't.", "Coordinates of k are in the reciprocal axes of the conventional cell.", "The remaining notes are on the crystal's structure and ground state.", "r²SCAN can make the volume of a compound of divalent Eu 5% too small.", "r²SCAN puts europium's filled 4f states too high, so the real gap may be much wider than r²SCAN's.", "The ground state's two gaps alone don't show whether spin–orbit coupling has inverted the bands.", "With spin–orbit coupling a gap in r²SCAN is usually too narrow, unless the bands are inverted, so it needn't be nearer the real one than the gap without.", "r²SCAN can choose the wrong magnetic order, or give one to a crystal that really has none."], "caution": "Some of these results are doubtful; see the notes after them.", "values": {"electron_mass_mₑ": 0.52, "electron_masses_by_direction_mₑ": {"in the ab plane": 0.45, "along c": 0.77}, "electron_density_of_states_mass_mₑ": 0.32, "effective_density_of_conduction_states_at_300_K_per_cm3": 4.6e+18, "conduction_bottom_at": "zone-boundary point k = (0, 0, 1)", "distance_to_the_next_conduction_band_of_its_spin_eV": 0.73, "distance_to_the_conduction_bottom_of_the_other_spin_eV": 0.72, "hole_mass_mₑ": "over 50", "hole_masses_by_direction_mₑ": {"in the ab plane": "over 50", "along c": "over 50"}, "hole_density_of_states_mass_mₑ": 33, "effective_density_of_valence_states_at_300_K_per_cm3": 4.8e+21, "valence_top_at": "near k = (0.4, 0, 1)", "distance_to_the_next_valence_band_of_its_spin_eV": 0.0, "distance_to_the_valence_top_of_the_other_spin_eV": 1.79}, "structure": {"cell": {"a": 4.115, "c": 13.064}, "sites": [["Eu", "4e", 0, 0, 0.3572], ["Te", "2a", 0, 0, 0], ["F", "4d", 0, 0.5, 0.25]], "relaxed_in": "r²SCAN", "starting_structure": "a calculated one, made by putting other elements into a structure from the Materials Project or the Crystallography Open Database and relaxing it with the learned potential PET-OMat"}, "ground_state": {"method": "r²SCAN", "program": "dft", "energy_above_hull_meV_per_atom": 3, "magnetic_order": "ferromagnetic", "kind_of_order_is_decided_in_this_method": false}, "notes_on_the_results": {"notes": ["Spin–orbit coupling, which is left out, takes much of r²SCAN's gap, so the real masses may be far from these, and even several times lighter.", "Holes, whose edge lies at a point near k = (0.4, 0, 1): 51 mₑ in the ab plane and 110 along c, with a harmonic mean of 62. Their density-of-states mass, that of one band with both spins which would hold as many carriers as all their valleys do, is 33.4 mₑ. At the edge's own wavevector, the next band of its spin lies 0.07 eV lower. Among the states within 0.1 eV of the edge, that vertical distance falls to zero. The other spin's edge lies about 1.79 eV lower.", "HSE06 puts the valence top at zone-boundary point k = (0.5, 0, 0.5), so the holes' masses may differ from these.", "The gap of these bands, 0.50 eV, is well under HSE06's, 2.21, so their edges may be other states than the real ones, or have other shapes.", "A check of the slopes at some points suggests that the interpolation makes the holes about 12% too heavy.", "The remaining notes are on the crystal's structure and ground state.", "The magnetic order is undecided, since the lowest states are too close to rank with confidence.", "The gap depends on the order: in r²SCAN and on the same k-points, another state, with opposed spins and no net moment, has a gap that is 0.19 eV wider."]}, "run_times": {"this_property": ["r²SCAN single point with band energies, 5 runs (5 atoms, 392 k-points, spin-polarised): from 22 s (bands at 53 k-points) to 36 s (bands at 154 k-points) on 4 vCPUs (Intel Xeon), summing to 2.1 min.", "r²SCAN single point with band energies, 2 runs (5 atoms, 392 k-points, bands at 320 k-points, spin-polarised): 15 to 20 s each on 16 vCPUs (Intel Xeon).", "BoltzTraP2, band interpolation and Boltzmann transport (5 atoms, 15 bands, 246 irreducible k-points): 25 s on 4 vCPUs (Intel Xeon).", "Together these used 20 vCPU-minutes."]}}